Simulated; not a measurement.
{"formula": "Cu2CdGeSe4", "space_group": "I-42m", "property": "point defect", "of": {"defect": "N on Se's site"}, "method": {"name": "DD-RSH-CAM supercell at one k-point, with the atoms held where r²SCAN left them after a search in PBEsol, and corrected for its size", "program": "VASP 6.6.1, with our DFT code for the band gap and the permittivities, and pydefect 0.10.1 for the correction", "known_error": "Four deep acceptors' levels were 0.4 to 1.2 eV deeper than measured."}, "notes": ["Those differ slightly, which adds to the error of any difference between the runs, and can by itself fail a check.", "Only the nearest neighbours are listed, so longer bonds may be left out.", "The remaining notes are on the crystal's structure and ground state.", "r²SCAN puts Cu's and Ag's filled d levels too high, so such a compound's gap is typically 0.6 to 1.1 eV too narrow, and can close."], "caution": "Some of these results are doubtful; see the notes after them.", "structure": {"cell": {"a": 5.773, "c": 11.081}, "sites": [["Cu", "4d", 0, 0.5, 0.25], ["Cd", "2a", 0, 0, 0], ["Ge", "2b", 0, 0, 0.5], ["Se", "8i", 0.2307, 0.2307, 0.3648]], "relaxed_in": "r²SCAN", "starting_structure": "a calculated one from the Materials Project"}, "values": {"host_band_gap_eV": 1.21, "stable_charges": [0, -1], "transition_levels": [{"charges": "0/-1", "above_valence_band_eV": 0.7, "below_conduction_band_eV": 0.5}]}, "ground_state": {"method": "r²SCAN", "program": "our DFT code", "energy_above_hull_meV_per_atom": 3, "magnetic_order": "none"}, "notes_on_the_results": {"notes": ["Charges from +1 to −1 were calculated, in a supercell of 48 atoms whose images lie 10.7 Å apart. There, at one mean-value k-point, away from Γ, VASP relaxed seven defect structures with PBEsol, and then, with r²SCAN, the best at each charge that the defect held. A relaxation stops, often at its first step in the second functional, once it is predicted to gain under 4 meV more in the first or 8 meV in the second, and that gain is counted. One that runs out of steps may have up to 50 meV left. The size correction (after Kumagai and Oba) uses a static permittivity of 13.2 to 13.5 by axis, from our DFT code's perturbation theory with r²SCAN. That functional gives this crystal a direct gap of only 0.16 eV, so the permittivity is a rough one, from a coarse k-mesh that avoids the points of high symmetry.", "VASP then ran DD-RSH-CAM on two of the defect's structures and on the perfect cell, with the atoms held. Those are the states that were stable in r²SCAN or might become so, and the hybrid hasn't tested any other charge. The valence-band top is the perfect cell's highest level, moved by r²SCAN's step from its k-point to the true top, and the gap of 1.2 eV is DD-RSH-CAM's by our DFT code. DD-RSH-CAM's share of exact exchange falls from 100% at short range to 8% at long range, which is the inverse of the crystal's electronic permittivity, and is half way between at 0.4 Å. In our tests DD-RSH-CAM gives Cu₂O its measured gap, but makes those of CuCl, CuBr and CuI 0.5 to 0.8 eV too wide.", "As the Fermi level rises through the gap, the defect's charge goes from 0 to −1. (0/−1) lies 0.70 eV above the valence-band top and 0.50 eV below the conduction-band bottom. No positive state was found to be stable in the gap.", "Counting from the valence-band top, the study from r²SCAN's energies, in HSE06's gap of 0.8 eV, has (0/−1) shallow, about 0.05 eV from the valence-band top by a hydrogen-like model.", "At a charge of −1, it has 1 Ge at 1.84 Å, 2 Cu at 1.95 Å and 1 Cd at 2.23 Å, where Se had 2 Cu at 2.41 Å, 1 Ge at 2.41 Å and 1 Cd at 2.66 Å. At a charge of 0, with one unpaired electron and 87% of the atoms' spin on one Cu, it has 1 Ge at 1.84 Å, 2 Cu at 1.95 Å and 1 Cd at 2.24 Å, where Se had 2 Cu at 2.41 Å, 1 Ge at 2.41 Å and 1 Cd at 2.66 Å.", "At a charge of −1, DD-RSH-CAM leaves a force of 1.2 eV/Å, net of any in the perfect cell, on an atom, so that state might gain up to some tenths of an eV by relaxing.", "The remaining notes are on the crystal's structure and ground state.", "An estimate puts this formula's other structure higher. It rests on a stored DFT result in our DFT code's r²SCAN+rVV10, shifted by a fit to the scale of our DFT code's r²SCAN. Only the shift depends on a structure that a learned potential relaxed."]}, "run_times": {"this_property": ["Our DFT code, r²SCAN DFPT permittivity and Born charges with their ground state (8 atoms, 200 k-points, 10×10×10 k-mesh for the density and further k-points of its own for the field's response): 74 s on 16 vCPUs (AMD EPYC).", "Our DFT code, RPA@r²SCAN dielectric matrix at one q-point with its ground state (8 atoms, 4 k-points, 770 empty bands, 150 eV screening cutoff): 24 s on 16 vCPUs (AMD EPYC).", "Our DFT code, DD-RSH-CAM single point (8 atoms, 75 k-points): 71 s on 16 vCPUs (AMD EPYC).", "Our DFT code, DD-RSH-CAM's screened stand-in single point with band energies (8 atoms, 75 k-points, bands at 1 k-point): 77 s on 16 vCPUs (AMD EPYC).", "Our DFT code, r²SCAN single point (8 atoms, 75 k-points): 8 s on 4 vCPUs (AMD EPYC).", "Our DFT code, HSE06 single point with band energies, 2 runs (8 atoms, 75 k-points): 41 s (bands at 1 k-point) and 57 s (bands at 3 k-points) on 16 vCPUs (AMD EPYC).", "Our DFT code, HSE06 single point (8 atoms, 75 k-points): 34 s on 16 vCPUs (AMD EPYC).", "Our DFT code, r²SCAN single point with band energies (8 atoms, 5×5×5 k-mesh, bands at 4 k-points): 15 s on 4 vCPUs (AMD EPYC).", "Our DFT code, r²SCAN DFPT permittivity and Born charges with their ground state (8 atoms, 75 k-points): 18 min on 4 vCPUs (AMD EPYC).", "Our DFT code, r²SCAN DFPT Γ-point phonons with their ground state (8 atoms, 75 k-points): 13 min on 16 vCPUs (AMD EPYC).", "pydefect, finite-size charge corrections, 7 runs: 2 s each on 4 vCPUs (AMD EPYC), summing to 14 s.", "Its runs, timed or not, include those on the perfect crystal, and the semilocal search for the defect's structures."]}}